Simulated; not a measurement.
{"formula": "Al2SnTe", "space_group": "I-42d", "property": "band gap", "method": {"name": "HSE06, without phonons or spin–orbit coupling, but for the values that name the coupling", "program": "dft", "known_error": "In our tests on 150 semiconductors to which it gave 1 to 4 eV, HSE06 missed the measured gap by 0.3 eV on average, and was up to about 1 eV too narrow in ionic ones."}, "notes": ["HSE06's band edges were sought on its k-mesh, at points where the ground state's bands lie at or near their edges, and where its own levels pointed to a narrower gap. So a place that symmetry doesn't fix is usually taken from those bands, and is only rough.", "The change that spin–orbit coupling makes to the gap is from HSE06 made self-consistent with it.", "In our tests on 16 gaps under 4 eV, HSE06 with the coupling was 0.2 eV narrower than measured on average, and it can be 1 eV narrower in an ionic crystal.", "Coordinates of k are in the reciprocal axes of the conventional cell."], "structure": {"cell": {"a": 6.21, "c": 12.451}, "sites": [["Al", "8d", 0.2336, 0.25, 0.125], ["Sn", "4a", 0, 0, 0], ["Te", "4b", 0, 0, 0.5]], "relaxed_in": "r²SCAN+rVV10", "starting_structure": "a calculated one from the Alexandria database"}, "values": {"band_gap_eV": 1.64, "gap_type": "indirect", "valence_top_at": "Γ", "conduction_bottom_at": "near k = (0.14, 0, 1)", "least_direct_gap_eV": 1.71, "least_direct_gap_at": "Γ", "band_gap_with_spin_orbit_eV": 1.47, "least_direct_gap_with_spin_orbit_eV": 1.53}, "ground_state": {"method": "r²SCAN+rVV10", "program": "dft", "energy_above_hull_meV_per_atom": 82, "band_gap_eV": 1.34, "band_gap_with_spin_orbit_eV": 1.17, "magnetic_order": "none"}, "run_times": {"this_property": ["HSE06 single point with band energies, 2 runs (8 atoms): 7 s (16 k-points, bands at 2 k-points) and 24 s (75 k-points, bands at 7 k-points) on 16 vCPUs (AMD EPYC).", "HSE06+SOC single point with band energies (8 atoms, 16 k-points, bands at 2 k-points): 44 s on 16 vCPUs (AMD EPYC).", "Together these used 20 vCPU-minutes."]}}